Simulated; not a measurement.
{"formula": "Na5NdW4O16", "space_group": "I4_1/a", "property": "refractive index and optical absorption", "method": {"name": "r²SCAN by independent particles, moved to HSE06's gap, without excitons, local fields, phonons or spin–orbit coupling", "program": "our DFT code", "known_error": "We have no test with 4f electrons held in the core, and in our tests on 54 other crystals with direct gaps over 1.2 eV, it missed the refractive index measured below the gap by 3% on average."}, "notes": ["If p, d or f levels of W form a band edge, spin–orbit coupling mixes them, which can brighten a weak or forbidden transition, though not one that parity forbids. The 4f electrons of Nd are held in the core, so every transition from or to them is missing, and the real crystal can absorb light below these onsets.", "The onsets share the error of HSE06's gap. In our tests on 35 oxides of early transition metals to which it gave over 4 eV, HSE06's gap was always wider than the measured one, mostly an edge of absorption, by 1.0 eV on average.", "The remaining notes are on the crystal's structure and ground state.", "Nd is calculated as trivalent, with its 4f electrons held in the core, so their moment and levels are left out. Its PAW file is pslibrary's, regenerated with an added f projector that was set by agreement with VASP.", "The gap in r²SCAN is usually too narrow, but the 4f levels that are left out, above all Pr's and Tb's, can really lie inside a wide gap, and make the real one narrower still.", "The ground state's values with spin–orbit coupling are our DFT code's without it, plus the changes that VASP finds in r²SCAN, since our DFT code can't add it with our PAW files that hold 4f electrons in the core."], "caution": "Some of these results are doubtful; see the notes after them.", "structure": {"origin_choice": 2, "cell": {"a": 11.567, "c": 11.387}, "sites": [["Na", "4a", 0, 0.25, 0.125], ["Na", "16f", 0.1217, 0.0452, 0.8422], ["Nd", "4b", 0, 0.25, 0.625], ["W", "16f", 0.0958, 0.0682, 0.3596], ["O", "16f", 0.0281, 0.3989, 0.2734], ["O", "16f", 0.0609, 0.3662, 0.7941], ["O", "16f", 0.0843, 0.4332, 0.561], ["O", "16f", 0.1832, 0.4659, 0.9852]], "relaxed_in": "r²SCAN", "starting_structure": "a calculated one from the Materials Project"}, "values": {"refractive_index_at_long_wavelengths": 1.82, "electronic_permittivity": 3.32, "refractive_index_at_589_nm": 1.85, "refractive_index_at_589_nm_by_polarisation": {"across c": 1.85, "along c": 1.86}, "birefringence_at_long_wavelengths": 0.004, "birefringence_at_589_nm": 0.004, "abbe_number": 39, "onset_of_direct_absorption_at_1_per_μm_eV": 6.4, "onset_above_band_gap_eV": 0.09, "onset_of_direct_absorption_at_10_per_μm_eV": 6.47, "direct_absorption_at_589_nm_per_μm": 0, "efficiency_of_an_ideal_solar_cell_0.5_μm_thick_by_direct_absorption_percent": 0.0}, "measured": ["Measured: refractive index 1.75 (tetragonal)."], "ground_state": {"method": "r²SCAN", "program": "our DFT code", "energy_above_hull_meV_per_atom": 5, "magnetic_order_without_4f_moments": "none"}, "notes_on_the_results": {"notes": ["Every transition is moved up by 1.11 eV, which makes the least direct gap 6.31 eV, as in HSE06. That is also its band gap.", "The transition across r²SCAN's least direct gap, at Γ, is forbidden or nearly so: its Kane energy 2|p|²/m is under 0.01 eV. The first transition at that point whose mean Kane energy is 1 eV or more lies 0.37 eV higher.", "The polarisations' onsets lie close together: their spread, from where one reaches 1 per μm to where all do, is 0.02 eV.", "Up to 13 eV, the mean ε₂, smoothed by 0.1 eV, has peaks of 7.0 at 7.0 eV and 4.8 at 10.0 eV.", "Spin–orbit coupling, which is left out, narrows the least direct gap by an estimated 0.07 eV, and may move the onsets by as much."]}, "run_times": {"this_property": ["Our DFT code, HSE06 single point with band energies (52 atoms, 2×2×2 k-mesh, bands at 1 k-point): 4.6 min on 16 vCPUs (AMD EPYC).", "Our DFT code, r²SCAN single point with independent-particle optics (52 atoms, 3×3×3 k-mesh, 418 bands, k·p interpolation between the k-points): 56 s on 16 vCPUs (AMD EPYC).", "Our DFT code, r²SCAN single point with independent-particle optics (52 atoms, 3×3×3 k-mesh, 1 k-point for the optics, 150 empty bands): 31 s on 16 vCPUs (AMD EPYC).", "Together these used 97 vCPU-minutes."]}}